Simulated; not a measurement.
{"series": "Ga on C in 4H-SiC", "what_changes": "the dopant's concentration, and with it the shape of its ordered array", "about": "These values are gathered from the members' own records, and the series may have further members that aren't given here. A pair of members is compared in the methods that have both. The methods disagree on it if two put it in opposite orders, each by more than any stated margin, and it's otherwise too close to tell if one is within that margin. Signs are counted likewise. A percentage is null where the mean size is within the margin. Agreement between methods doesn't show that they're right.", "quantities": [{"quantity": "free electrons for each dopant, with holes negative", "methods_and_checks": ["Plane-wave PAW calculations in VASP 6.6.1 (our patched build) of ordered supercells with the undoped lattice, on r²SCAN's structures (with rVV10 in a layered host), with no spin–orbit coupling. Our own script unfolds their bands onto the host's."], "members": [{"member": "0.781% of the C sites (3.8×10²⁰ cm⁻³)", "note": "It takes the site C 2a, beside 4 Si (quasi-cubic). Another site or form lies close, and the other methods might prefer it. In r²SCAN, TASK and LAK it has a moment.", "r²SCAN": 0.0, "TASK": 0.0, "LAK": 0.0}, {"member": "1.56% of the C sites (7.6×10²⁰ cm⁻³)", "note": "It takes the site C 2b, beside 4 Si (hexagonal). Another site or form lies close, and the other methods might prefer it. In HSE06, r²SCAN, TASK and LAK it has a moment.", "HSE06": 0.0, "r²SCAN": 0.0, "TASK": 0.0, "LAK": 0.0}, {"member": "2.08% of the C sites (1.0×10²¹ cm⁻³)", "note": "It takes the site C 2b, beside 4 Si (hexagonal). Another site or form lies close, and the other methods might prefer it. In HSE06, r²SCAN, TASK and LAK it has a moment. In HSE06, r²SCAN, TASK and LAK a band edge isn't well defined.", "HSE06": 0.0, "r²SCAN": 0.0, "TASK": 0.0, "LAK": 0.0}, {"member": "2.78% of the C sites (1.3×10²¹ cm⁻³)", "note": "It takes the site C 2b, beside 4 Si (hexagonal). Another site or form lies close, and the other methods might prefer it. In HSE06, r²SCAN, TASK and LAK it has a moment. In HSE06, r²SCAN, TASK and LAK a band edge isn't well defined.", "HSE06": 0.0, "r²SCAN": 0.0, "TASK": 0.0, "LAK": 0.0}, {"member": "6.25% of the C sites (3.0×10²¹ cm⁻³)", "note": "It takes the site C 2b, beside 4 Si (hexagonal). Another site or form lies close, and the other methods might prefer it. In HSE06 it has a moment. In HSE06, r²SCAN, TASK and LAK a band edge isn't well defined.", "HSE06": 0.0, "r²SCAN": 0.0, "TASK": 0.0, "LAK": 0.0}], "agreement": {"margin": 0.15, "all methods": {"on_each_member's_sign": {"agree": 0, "disagree": 0, "too_close_to_tell": 5}, "on_each_pair's_order": {"agree": 0, "disagree": 0, "too_close_to_tell": 10}}, "TASK against r²SCAN": {"on_each_member's_sign": {"agree": 0, "disagree": 0, "too_close_to_tell": 5}, "on_each_pair's_order": {"agree": 0, "disagree": 0, "too_close_to_tell": 10}, "mean_difference": 0.0, "mean_absolute_difference_as_percent_of_the_mean_size": null, "mean_absolute_difference_in_changes_between_members_as_percent_of_their_mean_size": null}, "LAK against r²SCAN": {"on_each_member's_sign": {"agree": 0, "disagree": 0, "too_close_to_tell": 5}, "on_each_pair's_order": {"agree": 0, "disagree": 0, "too_close_to_tell": 10}, "mean_difference": 0.0, "mean_absolute_difference_as_percent_of_the_mean_size": null, "mean_absolute_difference_in_changes_between_members_as_percent_of_their_mean_size": null}, "HSE06 against r²SCAN": {"on_each_member's_sign": {"agree": 0, "disagree": 0, "too_close_to_tell": 4}, "on_each_pair's_order": {"agree": 0, "disagree": 0, "too_close_to_tell": 6}, "mean_difference": 0.0, "mean_absolute_difference_as_percent_of_the_mean_size": null, "mean_absolute_difference_in_changes_between_members_as_percent_of_their_mean_size": null}}}, {"quantity": "the change in the gap between the host's band edges, at the undoped lattice, in eV", "methods_and_checks": ["Plane-wave PAW calculations in VASP 6.6.1 (our patched build) of ordered supercells with the undoped lattice, on r²SCAN's structures (with rVV10 in a layered host), with no spin–orbit coupling. Our own script unfolds their bands onto the host's. None of these functionals has the carriers' dynamical screening, which narrows a real doped crystal's gap, and only the hybrid has part of their exchange. The gap's narrowing by carriers missed our check: for Si in β-Ga₂O₃ and Zn in GaAs, HSE06 gave only about 12% of that inferred from measurements, and the meta-GGAs about 5%. For 11 isovalent dopants in tetrahedral hosts and In₂O₃, HSE06's change of gap, with the lattice free, always had the measured sign, and a median error of 0.02 eV, or 18% (15 to 34% in the meta-GGAs). It missed our check on the differences between one host's dopants. The array's shape matters. For 147 dopants in two shapes of cell, scaled to one concentration, r²SCAN's change of gap differed by a median of 0.012 eV (28% of it), and for one in ten by over 0.04 eV, or more than its own size. The edges are the host's own, at Γ and at M, and each is the mean of any states that the dopant splits, at one k-point of the cell. Its own states, a split-off one or another valley may lie further into the gap."], "members": [{"member": "0.781% of the C sites (3.8×10²⁰ cm⁻³)", "note": "It takes the site C 2a, beside 4 Si (quasi-cubic). Another site or form lies close, and the other methods might prefer it. In r²SCAN, TASK and LAK it has a moment.", "r²SCAN": 0.06, "TASK": 0.061, "LAK": 0.056}, {"member": "1.56% of the C sites (7.6×10²⁰ cm⁻³)", "note": "It takes the site C 2b, beside 4 Si (hexagonal). Another site or form lies close, and the other methods might prefer it. In HSE06, r²SCAN, TASK and LAK it has a moment.", "HSE06": 0.127, "r²SCAN": 0.127, "TASK": 0.127, "LAK": 0.114}, {"member": "2.08% of the C sites (1.0×10²¹ cm⁻³)", "note": "It takes the site C 2b, beside 4 Si (hexagonal). Another site or form lies close, and the other methods might prefer it. In HSE06, r²SCAN, TASK and LAK it has a moment. In HSE06, r²SCAN, TASK and LAK a band edge isn't well defined."}, {"member": "2.78% of the C sites (1.3×10²¹ cm⁻³)", "note": "It takes the site C 2b, beside 4 Si (hexagonal). Another site or form lies close, and the other methods might prefer it. In HSE06, r²SCAN, TASK and LAK it has a moment. In HSE06, r²SCAN, TASK and LAK a band edge isn't well defined."}, {"member": "6.25% of the C sites (3.0×10²¹ cm⁻³)", "note": "It takes the site C 2b, beside 4 Si (hexagonal). Another site or form lies close, and the other methods might prefer it. In HSE06 it has a moment. In HSE06, r²SCAN, TASK and LAK a band edge isn't well defined."}], "agreement": {"margin": 0.01, "all methods": {"on_each_member's_sign": {"agree": 2, "disagree": 0}, "on_each_pair's_order": {"agree": 1, "disagree": 0}}, "TASK against r²SCAN": {"on_each_member's_sign": {"agree": 2, "disagree": 0}, "on_each_pair's_order": {"agree": 1, "disagree": 0}, "mean_difference": 0.0005, "mean_absolute_difference_as_percent_of_the_mean_size": 0.5, "mean_absolute_difference_in_changes_between_members_as_percent_of_their_mean_size": 1.5}, "LAK against r²SCAN": {"on_each_member's_sign": {"agree": 2, "disagree": 0}, "on_each_pair's_order": {"agree": 1, "disagree": 0}, "mean_difference": -0.0085, "mean_absolute_difference_as_percent_of_the_mean_size": 9.1, "mean_absolute_difference_in_changes_between_members_as_percent_of_their_mean_size": 13.4}}}, {"quantity": "the change in the gap once the lattice is free, in eV", "methods_and_checks": ["Plane-wave PAW calculations in VASP 6.6.1 (our patched build) of ordered supercells with the undoped lattice, on r²SCAN's structures (with rVV10 in a layered host), with no spin–orbit coupling. Our own script unfolds their bands onto the host's. None of these functionals has the carriers' dynamical screening, which narrows a real doped crystal's gap, and only the hybrid has part of their exchange. The gap's narrowing by carriers missed our check: for Si in β-Ga₂O₃ and Zn in GaAs, HSE06 gave only about 12% of that inferred from measurements, and the meta-GGAs about 5%. For 11 isovalent dopants in tetrahedral hosts and In₂O₃, HSE06's change of gap, with the lattice free, always had the measured sign, and a median error of 0.02 eV, or 18% (15 to 34% in the meta-GGAs). It missed our check on the differences between one host's dopants. The array's shape matters. For 147 dopants in two shapes of cell, scaled to one concentration, r²SCAN's change of gap differed by a median of 0.012 eV (28% of it), and for one in ten by over 0.04 eV, or more than its own size. The edges are the host's own, at Γ and at M, and each is the mean of any states that the dopant splits, at one k-point of the cell. Its own states, a split-off one or another valley may lie further into the gap. To that is added the undoped host's change of gap, in r²SCAN, under the strain that would free the doped cell."], "members": [{"member": "0.781% of the C sites (3.8×10²⁰ cm⁻³)", "note": "It takes the site C 2a, beside 4 Si (quasi-cubic). Another site or form lies close, and the other methods might prefer it. In r²SCAN, TASK and LAK it has a moment.", "r²SCAN": 0.052, "TASK": 0.053, "LAK": 0.047}, {"member": "1.56% of the C sites (7.6×10²⁰ cm⁻³)", "note": "It takes the site C 2b, beside 4 Si (hexagonal). Another site or form lies close, and the other methods might prefer it. In HSE06, r²SCAN, TASK and LAK it has a moment.", "HSE06": 0.112, "r²SCAN": 0.112, "TASK": 0.111, "LAK": 0.099}, {"member": "2.08% of the C sites (1.0×10²¹ cm⁻³)", "note": "It takes the site C 2b, beside 4 Si (hexagonal). Another site or form lies close, and the other methods might prefer it. In HSE06, r²SCAN, TASK and LAK it has a moment. In HSE06, r²SCAN, TASK and LAK a band edge isn't well defined."}, {"member": "2.78% of the C sites (1.3×10²¹ cm⁻³)", "note": "It takes the site C 2b, beside 4 Si (hexagonal). Another site or form lies close, and the other methods might prefer it. In HSE06, r²SCAN, TASK and LAK it has a moment. In HSE06, r²SCAN, TASK and LAK a band edge isn't well defined."}, {"member": "6.25% of the C sites (3.0×10²¹ cm⁻³)", "note": "It takes the site C 2b, beside 4 Si (hexagonal). Another site or form lies close, and the other methods might prefer it. In HSE06 it has a moment. In HSE06, r²SCAN, TASK and LAK a band edge isn't well defined."}], "agreement": {"margin": 0.01, "all methods": {"on_each_member's_sign": {"agree": 2, "disagree": 0}, "on_each_pair's_order": {"agree": 1, "disagree": 0}}, "TASK against r²SCAN": {"on_each_member's_sign": {"agree": 2, "disagree": 0}, "on_each_pair's_order": {"agree": 1, "disagree": 0}, "mean_difference": 0.0, "mean_absolute_difference_as_percent_of_the_mean_size": 1.2, "mean_absolute_difference_in_changes_between_members_as_percent_of_their_mean_size": 3.3}, "LAK against r²SCAN": {"on_each_member's_sign": {"agree": 2, "disagree": 0}, "on_each_pair's_order": {"agree": 1, "disagree": 0}, "mean_difference": -0.009, "mean_absolute_difference_as_percent_of_the_mean_size": 11.0, "mean_absolute_difference_in_changes_between_members_as_percent_of_their_mean_size": 13.3}}}, {"quantity": "the lattice's mean linear strain over the dopants' density, in Å³", "methods_and_checks": ["r²SCAN in VASP 6.6.1 (our patched build): the stress of an ordered supercell, relaxed at the undoped lattice, over the host's stiffness. Against measured lattices, for 17 dopants in Si, Ge, diamond, GaAs, GaSb and two oxides, the median error in the strain over the dopants' density was 0.25 Å³, or 9%, with every sign right, which passed our check. In those oxides, Nb's in SrTiO₃ was 1% too large, and Sn's in In₂O₃ 37% too small. It has no layered host."], "members": [{"member": "0.781% of the C sites (3.8×10²⁰ cm⁻³)", "note": "It takes the site C 2a, beside 4 Si (quasi-cubic). Another site or form lies close, and the other methods might prefer it. In r²SCAN, TASK and LAK it has a moment.", "r²SCAN": 5.57}, {"member": "1.56% of the C sites (7.6×10²⁰ cm⁻³)", "note": "It takes the site C 2b, beside 4 Si (hexagonal). Another site or form lies close, and the other methods might prefer it. In HSE06, r²SCAN, TASK and LAK it has a moment.", "r²SCAN": 5.64}, {"member": "2.08% of the C sites (1.0×10²¹ cm⁻³)", "note": "It takes the site C 2b, beside 4 Si (hexagonal). Another site or form lies close, and the other methods might prefer it. In HSE06, r²SCAN, TASK and LAK it has a moment. In HSE06, r²SCAN, TASK and LAK a band edge isn't well defined.", "r²SCAN": 5.64}, {"member": "2.78% of the C sites (1.3×10²¹ cm⁻³)", "note": "It takes the site C 2b, beside 4 Si (hexagonal). Another site or form lies close, and the other methods might prefer it. In HSE06, r²SCAN, TASK and LAK it has a moment. In HSE06, r²SCAN, TASK and LAK a band edge isn't well defined.", "r²SCAN": 5.65}, {"member": "6.25% of the C sites (3.0×10²¹ cm⁻³)", "note": "It takes the site C 2b, beside 4 Si (hexagonal). Another site or form lies close, and the other methods might prefer it. In HSE06 it has a moment. In HSE06, r²SCAN, TASK and LAK a band edge isn't well defined.", "r²SCAN": 5.65}]}]}